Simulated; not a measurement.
{"formula": "Tl2SnTeSe", "space_group": "P2_1/m", "property": "optical response and colour of a metal", "method": {"name": "r²SCAN+rVV10", "program": "dft", "known_error": "In our tests on 21 metals, its reflectance near 633 nm missed the measured one by 4 percentage points in the median, but by 19 to 28 in copper, TiN and AuAl₂, and in an earlier test by 38 in VN."}, "notes": ["The spectrum is that of independent particles, without local fields or spin–orbit coupling. The free electrons' damping isn't calculated, but taken as 0.1 eV. The transitions between bands are smeared by 0.1 eV, and their lifetimes, which would smooth peaks and dips, are left out.", "A reflectance is a flat surface's at normal incidence, and the colour is that of its mirror reflection in daylight. They and ε are means over polarisations. The film is free-standing and has that mean ε, and the sunlight is AM1.5G. The sphere is far smaller than the wavelength, and a value for a range is a mean over photon energy."], "structure": {"cell": {"a": 7.653, "b": 4.32, "c": 10.209, "beta": 104.38}, "sites": [["Tl", "2e", 0.1424, 0.25, 0.0996], ["Tl", "2e", 0.2728, 0.25, 0.4876], ["Sn", "2e", 0.3975, 0.25, 0.8765], ["Te", "2e", 0.8319, 0.25, 0.2729], ["Se", "2e", 0.6411, 0.25, 0.7288]], "relaxed_in": "r²SCAN+rVV10", "starting_structure": "a calculated one from the Alexandria database"}, "values": {"unscreened_plasma_energy_of_free_electrons_eV": null, "polarisation_of_plasmon_and_onset": "none, as they are those of the mean ε", "lowest_plasmon_eV": null, "interband_onset_eV": 0.56, "reflectance_percent": {"450 nm": 48, "550 nm": 47, "633 nm": 46, "650 nm": 45}, "permittivity_at_633_nm": {"ε1": 22, "ε2": 11}, "interband_ε2": {"0.5 eV": 0.69, "0.75 eV": 1.7, "1 eV": 2.0, "1.25 eV": 2.4, "1.5 eV": 3.7, "2 eV": 12, "3 eV": 21, "5 eV": 7.4}, "colour_CIELAB": {"L*": 74, "a*": -1, "b*": -2, "C*": 2}, "sunlight_absorbed_by_an_opaque_piece_percent": 58, "daylight_through_a_10_nm_film_percent": 23, "width_of_hyperbolic_range_eV": 0.0, "absorption_of_a_small_sphere_in_water_um2_per_um3": {"400 to 700 nm": 7.1, "700 to 1350 nm": 0.98}, "mean_interband_ε2_from_800_to_2500_nm": 2.1}, "ground_state": {"method": "r²SCAN+rVV10", "program": "dft", "energy_above_hull_meV_per_atom": 20, "magnetic_order": "none"}, "notes_on_the_results": {"notes": ["In this method it is a semimetal, whose few free carriers depend on how the Fermi level is smeared. Their plasma energy comes out about 0.8 eV (0.8 nearly perpendicular to the ab plane, 0.8 along b and 0.7 at 10° from a), which is too rough to count as a value, and the plasmon gets none either.", "Up to 8 eV, the mean ε₂ of the transitions between bands has a local peak of 22 at 3.1 eV. It first reaches 1 at 0.56 eV.", "At 633 nm, depending on the polarisation, the reflectance runs from 44 to 48%, a contrast of 4 points.", "The absorption of a small sphere of it in water has no strong, clear peak between 0.5 and 5 eV, but rises to 73 μm² per μm³ by 5 eV. The sphere's plasmon needs ε₁ near −3.5 and a small ε₂.", "From 3.71 eV to 3.94 eV, ε₁ is negative for one polarisation and positive for another, and that is the widest of several such stretches. But to count as hyperbolic it has to be larger in size than ε₂ in both, and no such range is 0.05 eV wide. Within that stretch it comes nearest at 3.80 eV, where ε is −4.4 + 14i at 50° from a and 0.31 + 13i at 36° from c.", "The remaining notes are on the crystal's structure and ground state.", "Spin–orbit coupling takes the ground state's density of states at the Fermi level from 0.04 to 0.07 per eV per atom."]}, "run_times": {"this_property": ["r²SCAN+rVV10 single point with independent-particle optics (10 atoms, 168 k-points, 84-point k-mesh for the optics, 161 bands, k·p interpolation between the k-points): 81 s on 16 vCPUs (Intel Xeon)."]}}